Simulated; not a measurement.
{"reaction": "AlH2I → AlH + HI", "what": "Reductive elimination of H–I from dihydridoiodoaluminium, in the gas", "about": "Each species is calculated as one uncharged molecule in vacuum, in its lowest form found, whatever its form in a real solid, liquid or vapour. Molecules are chosen to fill series, and some have never been made.", "series": ["Reductive elimination of H–I from MH2I, in the gas", "Reductive elimination of H–X from AlH2X, in the gas"], "method": {"program": "The DFT code, in Gaussian basis sets, with all electrons and scalar relativity (X2C).", "structures": "Shapes, conformers and spins were searched with the learned potential OrbMol-v2. The lowest few of each spin were then relaxed in PBE0-D3(BJ), which also gave the harmonic vibrations. That used x2c-TZVPPall on C and H, and the energies' basis on other atoms.", "energies": "Single points on those structures, each with a search for lower electronic states, in x2c-TZVPPall (quadruple zeta from K on) with added diffuse functions, and with no counterpoise correction. Open shells are unrestricted, and so is a singlet where that lowers it. Each species has the spin that is lowest in ωB97M-V, which is the main method. ωB97M(2) is a double hybrid.", "CCSD(T)": "On restricted Hartree–Fock orbitals, in x2c-TZVPPall, plus MP2's change on going to x2c-QZVPPall with added diffuse functions. Hf to Hg instead have cc-pwCVTZ-PP and cc-pwCVQZ-PP, with core potentials. The valence is correlated, with any shells just under it, and the rest is frozen. It isn't extrapolated to a complete basis.", "thermal_terms": "An ideal gas at 1 bar, of rigid rotors with PBE0-D3(BJ)'s unscaled harmonic vibrations. The entropy of modes under about 100 cm⁻¹ is damped by Grimme's formula. Only one conformer counts, so entropies and free energies of floppy molecules are rough. All the methods share these terms, and the spin–orbit shift.", "charges_and_bond_orders": "Intrinsic charges and spin populations come from the DFT code's own form of intrinsic atomic orbitals, and bond orders are Wiberg–Mayer indices in similar orbitals.", "spin_orbit_coupling": "Its shift is that of self-consistent two-component PBE0, in a triple-zeta basis with spin–orbit core potentials on heavy atoms. A light degenerate radical has its first-order lowering instead, and a free F, Cl or Br atom has its hydride's shift plus that lowering (an atom's from the DFT code's built-in PBE atom)."}, "check_against_measurements": "This reaction counts as unchecked, as the check had too few cases like it. On 16 measured enthalpies of reductive elimination (of H2, CH4, SiH4 or a halogen, mostly from groups 13 and 14), ωB97M-V is off by a mean of 11 kJ/mol (3.7%), and passes the marks that were set beforehand.", "check_of_the_search": "Of 139 random reactions that were searched again, with 2.5 times the effort and other random starts, 0 of 263 species and 2 of 32 saddles came out over 4 kJ/mol lower. The largest fall in a barrier was 41 kJ/mol (13%). The reaction enthalpies moved by a mean of 0.1 kJ/mol (0.04%). That leaves out 1 whose repeat hadn't ended.", "products_less_reactants": {"enthalpy_at_298_K_kJ_per_mol": {"ωB97M-V": 256.1, "PBE0-D3(BJ)": 268.3, "r²SCAN-D4": 283.8, "ωB97M(2)": 260.9, "CCSD(T)": 258.5}, "agreement": "The 5 values agree on its sign. They span 28 kJ/mol, or 11% of ωB97M-V's.", "its_parts_kJ_per_mol": {"ωB97M-V electronic energy": 263.9, "spin–orbit shift": -0.5, "PBE0-D3(BJ) zero-point energy": -12.5, "heating to 298 K": 5.1}, "PBE0-D3(BJ)_entropy_at_298_K_J_per_mol_K": 121, "ωB97M-V_Gibbs_energy_at_1_bar_kJ_per_mol": {"298 K": 220, "500 K": 195, "700 K": 171}, "D3(BJ)_dispersion's_part_of_PBE0's_value_kJ_per_mol": 3.8}, "barrier": {"path": "One step, in the reactant's spin, in which a hydrogen moves from the centre to the ligand, which leaves. No other mechanism was searched, and one may be faster.", "search": "It's the lowest found in 16 tries with the learned potential OrbMol-v2, refined in ωB97M-V. It was followed downhill to both sides in ωB97M-V too.", "check_against_measurements": "This reaction counts as unchecked, as the check had too few cases like it. A check on 9 measured activation energies (of β-hydride elimination from alkyls of B, Al and Ga, and of the decay of SiH4, Si2H6 and GeH4) missed its marks, as only 5 gave a saddle in PBE0. With ωB97M-V added for such saddles, 9 of the same cases give one, and ωB97M-V is off by a mean of 10 kJ/mol (6.3%), and most on Si2H6, whose saddle lies under its products. Its changes between like molecules are 83% off, and too few are clear for a verdict.", "notes": ["PBE0-D3(BJ) gave no saddle here that could be followed down to both sides, so for this barrier the structures and vibrations of the saddle and the reactants are ωB97M-V's."], "from_the_separate_reactants_to_the_saddle_without_tunnelling": {"enthalpy_at_298_K_kJ_per_mol": {"ωB97M-V": 259.5, "PBE0-D3(BJ)": 236.3, "r²SCAN-D4": 235.1, "ωB97M(2)": 264.5, "CCSD(T)": 252.3}, "agreement": "The 5 values agree on its sign. They span 29 kJ/mol, or 11% of ωB97M-V's.", "its_parts_kJ_per_mol": {"ωB97M-V electronic energy": 271.7, "spin–orbit shift": -1.7, "ωB97M-V zero-point energy": -11.0, "heating to 298 K": 0.5}, "ωB97M-V_entropy_at_298_K_J_per_mol_K": 12, "ωB97M-V_Gibbs_energy_at_1_bar_kJ_per_mol": {"298 K": 256, "500 K": 254, "700 K": 252}, "D3(BJ)_dispersion's_part_of_PBE0's_value_kJ_per_mol": -0.4}, "saddle_in_ωB97M-V_with_PBE0's_charges_and_orders": {"imaginary_wavenumber_cm⁻¹": 659, "breaking": [{"bond": "Al–H", "length_Å": 1.727, "order": 0.6}, {"bond": "Al–I", "length_Å": 3.019, "order": 0.77}], "forming": [{"bond": "I–H", "length_Å": 1.908, "order": 0.37}], "moving_hydrogen's_intrinsic_charge_e": -0.03, "centre's_intrinsic_charge_e": 0.39, "atoms_Å": "Al 0.000 0.000 0.000; H -0.113 -1.573 0.704; H -0.284 1.406 0.695; I -0.649 -1.507 2.534"}}, "rates": {"method": "Transition-state theory for this one path, with no tunnelling or recrossing. It's capped where the step or its reverse would outrun the collisions of hard spheres 5 Å across. It's the forward rate alone, in the high-pressure limit, so a small molecule at a reactor's pressure can be far slower, and a surface far faster. The rates aren't checked against measurements, and an error of 10 kJ/mol changes one 8-fold at 300 °C. The methods share their entropies, whose error can be tenfold too, and isn't in the spread.", "200 °C": {"log10_of_the_rate_per_s": {"ωB97M-V": -15.0, "PBE0-D3(BJ)": -13.4, "r²SCAN-D4": -15.1, "ωB97M(2)": -15.6, "CCSD(T)": -14.2}, "spread_across_methods_in_powers_of_ten": 2.2, "in_ωB97M-V": {"set_by": "the saddle", "ΔH_kJ_per_mol": 259, "log10_of_the_prefactor_of_exp(−ΔH/RT)_per_s": 13.6}}, "300 °C": {"log10_of_the_rate_per_s": {"ωB97M-V": -10.0, "PBE0-D3(BJ)": -8.3, "r²SCAN-D4": -9.7, "ωB97M(2)": -10.4, "CCSD(T)": -9.3}, "spread_across_methods_in_powers_of_ten": 2.2, "in_ωB97M-V": {"set_by": "the saddle", "ΔH_kJ_per_mol": 259, "log10_of_the_prefactor_of_exp(−ΔH/RT)_per_s": 13.6}}, "400 °C": {"log10_of_the_rate_per_s": {"ωB97M-V": -6.4, "PBE0-D3(BJ)": -4.7, "r²SCAN-D4": -5.9, "ωB97M(2)": -6.8, "CCSD(T)": -5.8}, "spread_across_methods_in_powers_of_ten": 2.1, "in_ωB97M-V": {"set_by": "the saddle", "ΔH_kJ_per_mol": 259, "log10_of_the_prefactor_of_exp(−ΔH/RT)_per_s": 13.7}}}, "species": [{"species": "AlH2I", "name": "dihydridoiodoaluminium", "formula": "H2AlI", "spin": "singlet", "starts_relaxed": {"by the learned potential": 16, "by DFT, until clearly higher": 3}, "in_PBE0-D3(BJ)": {"bonds_to_the_centre": [{"ligand": "H", "count": 2, "distances_Å": {"Al–H": 1.575}, "bond_order": 0.9, "relaxed_force_constant_N_per_m": 219, "ligand's_intrinsic_charge_e": -0.22}, {"ligand": "I", "count": 1, "distances_Å": {"Al–I": 2.473}, "bond_order": 1.15, "relaxed_force_constant_N_per_m": 170, "ligand's_intrinsic_charge_e": -0.21}], "angles_degrees": {"H–Al–H": [125], "H–Al–I": [118]}, "centre's_charge_e": {"intrinsic": 0.65, "Bader": 2.2}, "dipole_moment_D": 1.02, "highest_filled_level_eV": -7.69, "orbital_gap_eV": 5.8, "zero_point_energy_kJ_per_mol": 36.2, "entropy_at_298_K_J_per_mol_K": 273, "strongest_harmonic_infrared_bands_[cm⁻¹,km/mol]": [[352, 35], [574, 148], [760, 349], [1946, 117], [1966, 181]], "atoms_Å": "Al 0.000 0.000 0.000; H 0.406 -1.007 -1.140; H -0.038 1.566 -0.163; I -0.622 -0.942 2.200"}}, {"species": "AlH", "name": "aluminium monohydride", "formula": "HAl", "spin": "singlet", "spins_tried": ["singlet", "triplet"], "starts_relaxed": {"by the learned potential": 14, "by DFT, until clearly higher": 2}, "in_PBE0-D3(BJ)": {"bonds_to_the_centre": [{"ligand": "H", "count": 1, "distances_Å": {"Al–H": 1.665}, "bond_order": 0.94, "relaxed_force_constant_N_per_m": 153, "ligand's_intrinsic_charge_e": -0.26}], "centre's_charge_e": {"intrinsic": 0.26, "Bader": 0.78}, "dipole_moment_D": 0.12, "highest_filled_level_eV": -5.83, "orbital_gap_eV": 4.01, "zero_point_energy_kJ_per_mol": 9.8, "entropy_at_298_K_J_per_mol_K": 188, "strongest_harmonic_infrared_bands_[cm⁻¹,km/mol]": [[1635, 704]], "atoms_Å": "Al 0.000 0.000 0.000; H -1.273 0.524 0.938"}}, {"species": "HI", "name": "hydrogen iodide", "formula": "HI", "smiles": "I", "spin": "singlet"}], "run_times": ["search over shapes, conformers and spins, with the learned potential OrbMol-v2, 3 runs (2 to 4 atoms): 10 to 14 s each on 4 vCPUs (AMD EPYC, Intel Xeon).", "PBE0-D3(BJ) relaxations and vibrations, in the DFT code, 3 runs (2 to 4 atoms): 9 to 91 s each on 4 vCPUs (AMD EPYC).", "single points in four functionals, with PBE0's charges and bond orders, in the DFT code, 5 runs (2 to 4 atoms): 8 to 34 s each on 4 vCPUs (AMD EPYC).", "PBE0 single points without and with spin–orbit coupling, in the DFT code, 5 runs (2 to 4 atoms): 3 to 9 s each on 4 vCPUs (AMD EPYC).", "CCSD(T) in a triple-zeta basis, and MP2 in a quadruple-zeta one, in the DFT code, 5 runs (2 to 4 atoms): 3 to 14 s each on 4 vCPUs (AMD EPYC).", "search for the saddle point, with the learned potential OrbMol-v2 (4 atoms): 38 s on 4 vCPUs (AMD EPYC).", "PBE0-D3(BJ) saddle search and vibrations, in the DFT code (4 atoms): 65 s on 4 vCPUs (AMD EPYC).", "ωB97M-V saddle search, relaxations and vibrations, in the DFT code (4 atoms): 309 s on 4 vCPUs (AMD EPYC)."]}